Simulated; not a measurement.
{"formula": "SmRhSn", "space_group": "P-62m", "property": "Raman spectrum", "method": {"name": "harmonic modes at Γ, from force constants by perturbation theory in r²SCAN", "program": "Our DFT code, with our own scripts for the modes and their symmetries", "known_error": "In our tests on 8 metals, half of 23 measured Raman lines were met within 2.1%, but three were 13 to 15% off."}, "notes": ["The lines' areas aren't calculated.", "The k-points can move a metal's low modes far: in our tests a denser mesh raised one by half in one metal, and made a large imaginary one real in another.", "Our tests of these vibrations against measurement had no crystal with a partly filled 4f shell in the core.", "The values leave out spin–orbit coupling.", "The remaining notes are on the crystal's structure and ground state.", "Sm is calculated as trivalent, with its 4f electrons held in the core, so their moment and levels are left out. Its PAW file is pslibrary's, regenerated with an added f projector that was set by agreement with VASP.", "The ground state's values with spin–orbit coupling are our DFT code's without it, plus the changes that VASP finds in r²SCAN, since our DFT code can't add it with our PAW files that hold 4f electrons in the core."], "caution": "Some of these results are doubtful; see the notes after them.", "structure": {"cell": {"a": 7.551, "c": 3.948}, "sites": [["Sm", "3f", 0.4101, 0, 0], ["Rh", "1a", 0, 0, 0], ["Rh", "2d", "1/3", "2/3", 0.5], ["Sn", "3g", 0.7438, 0, 0.5]], "relaxed_in": "r²SCAN", "starting_structure": "a calculated one from the Materials Project"}, "values": {"lines_allowed_by_symmetry": 10, "strongest_line_cm-1": null, "strongest_line_percent_of_area": null, "strongest_line_efficiency_1e-9_per_cm_per_sr": null, "total_efficiency_1e-9_per_cm_per_sr": null, "lines": [{"frequency_cm-1": 77, "symmetry": "E′", "kinetic_energy_and_motion": "Rh 47%, Sn 27%, Sm 26%"}, {"frequency_cm-1": 87, "symmetry": "A1′", "kinetic_energy_and_motion": "Sm 76%, Sn 24%"}, {"frequency_cm-1": 90, "symmetry": "E″", "kinetic_energy_and_motion": "Sm 90%"}, {"frequency_cm-1": 100, "symmetry": "E′", "kinetic_energy_and_motion": "Sm 60%, Rh 23%, Sn 17%"}, {"frequency_cm-1": 118, "symmetry": "E′", "kinetic_energy_and_motion": "Rh 77%, Sm 20%"}, {"frequency_cm-1": 122, "symmetry": "E′", "kinetic_energy_and_motion": "Rh 80%, Sm 16%"}, {"frequency_cm-1": 130, "symmetry": "E″", "kinetic_energy_and_motion": "Sn 90%"}, {"frequency_cm-1": 147, "symmetry": "E′", "kinetic_energy_and_motion": "Sn 55%, Sm 27%, Rh 17%"}, {"frequency_cm-1": 157, "symmetry": "E′", "kinetic_energy_and_motion": "Sn 63%, Rh 27%"}, {"frequency_cm-1": 169, "symmetry": "A1′", "kinetic_energy_and_motion": "Sn 76%, Sm 24%"}], "optical_modes_by_where_symmetry_allows_them": {"Raman": "2A1′ + 2E″", "infrared": "3A2″", "Raman and infrared": "6E′", "neither Raman nor infrared": "A1″ + 2A2′"}}, "ground_state": {"method": "r²SCAN", "program": "our DFT code", "energy_above_hull_meV_per_atom": 0, "magnetic_order_without_4f_moments": "none"}, "notes_on_the_results": {"notes": ["In r²SCAN the crystal has no gap, so any laser would be in resonance.", "A separate calculation of its harmonic spectrum, by frozen waves, found no imaginary mode at its own wavevectors.", "The remaining notes are on the crystal's structure and ground state.", "Learned potentials relaxed some other structures of this formula and put them higher, and DFT didn't calculate them, so one may still be lower."]}, "run_times": {"this_property": ["Our DFT code, r²SCAN DFPT Γ-point phonons with their ground state (9 atoms, 637 k-points): 36 min on 16 vCPUs (Intel Xeon)."]}}